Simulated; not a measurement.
{"material": "amorphous Nd₂Si₂O₇ on GaN", "family": "amorphous insulators on GaN and silicon carbide", "design": {"channel": "GaN", "host": "Si", "guest": "Nd", "share": 0.5, "nitrogen": 0}, "what": "band alignment of amorphous Nd₂Si₂O₇ on GaN(0001)", "method": "The line-up is the mean of 10 stacks in r²SCAN, and the insulator's edges are the median of 6 vibrating cells in dielectric-dependent PBE0. All were quenched with the learned potential PET-MAD. The channel's edges are HSE06's, with spin–orbit coupling. The code is our DFT code, but for the channel's lattice and spin–orbit shift and the permittivity, which are VASP's. The interfaces are abrupt, with no interlayer. A stack has a gap if r²SCAN gives it over 0.3 eV at its one k-point. The others are averaged in, and the barriers are unsound if they are the majority. The optical permittivity is from r²SCAN in VASP.", "check_against_measurements": {"summary": "Barriers for holes were compared with 18 photoemission values from three groups, mostly of simple oxides on GaN. A change of insulator within one group's values was 0.63 eV off, against 1.03 eV for predicting no change, but among the metal oxides alone it was hardly better than predicting no change. Barriers for electrons failed the same check (1.6 eV off, no better than no change), and oxynitrides, the interface's own dipole and the other properties are unchecked.", "properties": {"barrier for holes": {"bar": "missed, with an error in a change of 0.63 eV, where 0.5 was allowed and predicting no change gives 1.03", "least_change_taken_as_resolved": "0.65 eV"}}, "failed": {"barrier for electrons": "an error in a change of 1.63 eV, against a bar of 0.50 and 1.60 for predicting no change"}}, "known_limit": "Against 12 measured cases on GaN and SiC, ten of this method's conduction edges were within about 0.8 eV, as often high as low. MgO's was about 3 eV too low, and that of an oxide of Al and Ti 1.5 eV too high. So a change in the barrier for electrons between insulators was no better than predicting none. Where our DFT code holds a lanthanide's 4f shell in the core, it uses pslibrary's PAW files with an added f projector. That projector was set by agreement with VASP, so a repeat in VASP isn't wholly independent.", "caveats": ["The learned potential treated Nd as La. DFT has Nd with its 4f shell in the core, so the edges leave out any 4f levels.", "By our own rule, a cell is partly crystallised if its cations' strongest Bragg peak is over half a perfect crystal's. Glassy ones have 0.15 to 0.4 of it, and some lie between.", "The hybrid's gaps of these glasses can miss those of real films by about 2 eV either way. Silica's is 9.9 eV against a measured 8.9 (Afanas'ev and Stesmans, 2000), and MgO's barriers on GaN are 2.3 eV for holes and 0.1 for electrons, against a measured 1.2 and 2.8 (Supardan and colleagues, 2019)."], "against_photoemission": "This very pair wasn't compared. In the check's SiO₂ on GaN, the barrier for holes is within 0.1 eV of the median of 2 series of measurements (whose values span 1.2 eV). This design may miss by another amount.", "percent_of_stacks_with_a_gap": 100.0, "channel_gap_ev": 3.154, "values": {"electron_barrier_ev": 2.571, "hole_barrier_ev": 0.964, "insulator_gap_ev": 6.689, "density_g_cm3": 4.816, "optical_permittivity": 3.173}, "standard_errors_of_sampling": {"electron_barrier_ev": 0.127, "hole_barrier_ev": 0.112, "insulator_gap_ev": 0.094, "density_g_cm3": 0.04, "optical_permittivity": 0.019}, "partly_crystallised_but_counted_with_the_rest": {"stacks": "0 of 10", "cells_of_the_glass": "0 of 6"}, "definitions": "The barrier for holes is the channel's valence edge less the insulator's, and that for electrons is the insulator's conduction edge less the channel's. By our own rule, the glass's valence edge passes over one filled level for every 20 anions, which in oxides usually puts it 0.2 to 0.7 eV under the highest, and with nitrogen can put it further. Its conduction edge passes over up to as many empty levels that are spread over fewer than ten atoms.", "run_times": ["r²SCAN and HSE06 on the channel's crystal in our DFT code (4 atoms): 11 s on 16 vCPUs (Intel Xeon).", "melt, quench and vibrations of the glass with PET-MAD, 6 runs (99 atoms): 1,930 to 2,028 s each on 4 vCPUs (AMD EPYC).", "r²SCAN relaxation of the glass in our DFT code, 6 runs (99 atoms): 196 to 910 s each on 16 vCPUs (Intel Xeon).", "levels of the glass in our DFT code, once with HSE06 and twice with dielectric-dependent PBE0, 6 runs (99 atoms): 244 to 533 s each on 16 vCPUs (Intel Xeon).", "melt and quench of the insulator on the channel with PET-MAD, 10 runs (287 atoms): 905 to 2,246 s each on 16 vCPUs (AMD EPYC, Intel Xeon).", "r²SCAN relaxation of the stack in our DFT code, 10 runs (377 atoms): 560 to 1,309 s each on 16 vCPUs (Intel Xeon)."]}